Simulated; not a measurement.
{"formula": "SrCO3", "space_group": "Pnma", "property": "point defect", "of": {"defect": "La on Sr's site"}, "method": {"name": "HSE06 supercell at one k-point, with the atoms held where r²SCAN left them after a search in PBEsol, and corrected for its size", "program": "VASP 6.6.1, with our DFT code for the band gap and the permittivities, and pydefect 0.10.1 for the correction"}, "notes": ["Charges from +1 to −1 were calculated, in a supercell of 80 atoms whose images lie 10.3 Å apart. There, at one mean-value k-point, away from Γ, VASP relaxed twelve defect structures with PBEsol, and then, with r²SCAN, the best at each charge that the defect held. A relaxation stops, often at its first step in the second functional, once it is predicted to gain under 4 meV more in the first or 8 meV in the second, and that gain is counted. One that runs out of steps may have up to 50 meV left. The size correction (after Kumagai and Oba) uses a static permittivity of 6.3 to 7.9 by axis.", "Where La has a partly filled d or f shell, its levels are less sure, since its structures and spins come from semilocal functionals, and a hybrid too can misplace such a shell.", "This La has its usual valence at a charge of +1, so at −1 the last electrons may be trapped on the host's atoms beside it. Only the nearest neighbours are listed, so longer bonds may be left out.", "The remaining notes are on the crystal's structure and ground state.", "The gap in r²SCAN is typically 20 to 30% too narrow, by our tests."], "caution": "Some of these results are doubtful; see the notes after them.", "structure": {"cell": {"a": 5.987, "b": 5.114, "c": 8.434}, "sites": [["Sr", "4c", 0.2434, 0.25, 0.0837], ["C", "4c", 0.087, 0.25, 0.7416], ["O", "4c", 0.0963, 0.25, 0.5894], ["O", "8d", 0.0876, 0.0321, 0.8183]], "relaxed_in": "r²SCAN", "starting_structure": "a measured one from the Crystallography Open Database"}, "values": {"host_band_gap_eV": 6.44, "stable_charges": [1, -1], "transition_levels": [{"charges": "+1/-1", "above_valence_band_eV": 4.65, "below_conduction_band_eV": 1.79}]}, "ground_state": {"method": "r²SCAN", "program": "our DFT code", "energy_above_hull_meV_per_atom": 0, "magnetic_order": "none"}, "notes_on_the_results": {"notes": ["VASP then ran HSE06 on three of the defect's structures and on the perfect cell, with the atoms held. Those are the states that were stable in r²SCAN or might become so, with any other spin that lay lowest in PBEsol but that neither of the two could hold, and the hybrid hasn't tested any other charge. The valence-band top is the perfect cell's highest level, moved by r²SCAN's step from its k-point to the true top, and the gap of 6.4 eV is HSE06's by our DFT code.", "As the Fermi level rises through the gap, the defect's charge goes from +1 to −1. (+1/−1) lies 4.65 eV above the valence-band top and 1.79 eV below the conduction-band bottom. It takes more than one electron at once (negative U), and there the charge 0 lies 0.91 eV higher.", "Counting from the valence-band top, the study from r²SCAN's energies, in the same gap, has (+1/−1) at 4.58 eV.", "At a charge of +1, it has 9 O at 2.48 to 2.65 Å and 3 C at 3.00 Å, where Sr had 9 O at 2.57 to 2.73 Å and 3 C at 3.05 Å. At a charge of −1, it has 9 O at 2.31 to 2.72 Å and 3 C at 2.80 to 3.09 Å, where Sr had 9 O at 2.57 to 2.73 Å and 3 C at 3.05 Å, and 2 C atoms have moved 0.7 Å off their sites.", "HSE06 often makes so wide a gap too narrow, by a few tenths of an eV or, in the widest, by over 2 eV, so levels may lie further from one edge or both than is given, and one just inside the true gap may be missed."], "on_the_method": {"known_error": "Twenty donors' levels were 0.13 eV from measured ones on average, but the eight deeper than 0.1 eV were 0.3 off and the worst 1.2."}}, "run_times": {"this_property": ["Our DFT code, r²SCAN single point (20 atoms, 36 k-points): 4 s on 4 vCPUs (AMD EPYC).", "Our DFT code, HSE06 single point with band energies (20 atoms, 24 k-points, bands at 1 k-point): 35 s on 16 vCPUs (Intel Xeon).", "Our DFT code, r²SCAN single point with band energies (20 atoms, 90 k-points, bands at 4 k-points): 10 s on 4 vCPUs (AMD EPYC).", "Our DFT code, r²SCAN DFPT Γ-point phonons, permittivity and Born charges with their ground state (20 atoms, 36 k-points, further k-points of its own for the field's response): 32 s on 16 vCPUs (AMD EPYC).", "pydefect, finite-size charge corrections, 13 runs: 2 to 3 s each on 4 vCPUs, summing to 27 s.", "Its runs, timed or not, include those on the perfect crystal, and the semilocal search for the defect's structures."]}}